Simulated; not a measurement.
{"formula": "Sc2Ni4Ga3", "space_group": "Cmce", "property": "plasma frequency and Fermi velocity", "method": {"name": "r²SCAN", "program": "The DFT code and BoltzTraP2 26.3.1", "known_error": "In our tests on 28 metals, its plasma frequencies missed the measured ones by 13% in the median and were mostly too high, most of all in the magnets Fe and FeSn, at 1.7 and 2.6 times the measured."}, "notes": ["BoltzTraP2 interpolated the bands from 2520 irreducible k-points. The sums over the Fermi surface are at 300 K, without spin–orbit coupling. The plasma frequency is Drude's, unscreened. All electrons are taken to have one mean free path λ, which isn't calculated. Correlations that make electrons heavier are left out."], "structure": {"cell": {"a": 5.138, "b": 14.412, "c": 6.891}, "sites": [["Sc", "8f", 0, 0.1025, 0.4106], ["Ni", "8e", 0.25, 0.4299, 0.25], ["Ni", "8f", 0, 0.1709, 0.013], ["Ga", "4a", 0, 0, 0], ["Ga", "8e", 0.25, 0.2623, 0.25]], "relaxed_in": "r²SCAN", "starting_structure": "a calculated one from the Alexandria database"}, "values": {"plasma_frequency_eV": 3.5, "rms_fermi_velocity_1e5_m_per_s": 3.46, "resistivity_times_mean_free_path_1e-16_ohm_m2": 14.9, "lowest_plasma_frequency_eV": 3.11, "highest_plasma_frequency_eV": 4.07, "resistivity_times_mean_free_path_along_best_axis_1e-16_ohm_m2": 11.8, "resistivity_times_mean_free_path_along_worst_axis_1e-16_ohm_m2": 17.5}, "ground_state": {"method": "r²SCAN", "program": "dft", "energy_above_hull_meV_per_atom": 40, "magnetic_order": "none"}, "notes_on_the_results": {"notes": ["The plasma frequency is 4.07 eV along b, 3.24 along c and 3.11 along a, with a root mean square of 3.50. On their own k-mesh, these sums have 0.56 states per eV and atom at the Fermi level.", "The resistivity times λ is 11.8 × 10⁻¹⁶ Ω m² along b, 16.9 along c and 17.5 along a, with a harmonic mean of 14.9."]}, "run_times": {"this_property": ["r²SCAN single point with band energies, 13 runs (18 atoms, 200 k-points): from 14 s (bands at 70 k-points) to 2.4 min (bands at 320 k-points) on 16 vCPUs, summing to 11 min.", "BoltzTraP2, band interpolation and Boltzmann transport, 5 runs (18 atoms, 9 bands): from 3 s (70 irreducible k-points) to 40 s (2,520 irreducible k-points) on 4 vCPUs (AMD EPYC), summing to 56 s.", "Together these used 3.0 vCPU-hours."]}}